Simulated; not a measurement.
{"formula": "TaCo3", "space_group": "Pm-3m", "property": "core-level shift in X-ray photoemission", "of": {"line": "Co 2p", "reference": "CoTe₂, in space group 164"}, "method": {"name": "r²SCAN without spin–orbit coupling, with a core electron lifted to the Fermi level on one atom in a supercell of 64 atoms, and the valence electrons relaxed (ΔSCF). Our own script subtracts the reference crystal's result", "program": "VASP 6.6.1", "known_error": "Our only tests on magnets were ten lines of Fe, Co, Ni, NiO, Co₃Sn₂S₂, CuBi₂O₄ and VN (to which r²SCAN gives moments), of which divalent Cu's lay 1.5 eV below the measured one, and the others from 0.7 below to 0.4 above, while in ionic oxides without moments most lines were about 1 eV too high."}, "notes": ["A positive shift is a higher binding energy than the reference's. The initial-state part is from the level's depth in the ground state, and the screening part is positive where the hole is screened less well than in the reference. Satellites, vibrations and surfaces are left out.", "The level's depth is from the crystal's own cell, and the screening part from two runs of the supercell with the same settings, with the hole and without. There the hole's atom is a species of its own, and the others may have softer PAW files.", "The reference was calculated at its structure as relaxed in r²SCAN+rVV10.", "The remaining notes are on the crystal's structure and ground state.", "A real form can lie above another if it is made at high pressure or temperature. DFT can also misrank two forms, as r²SCAN puts rutile above anatase, and hcp Co above bcc.", "r²SCAN puts the magnetic metals Cr, Fe and Co too low in energy beside many of their compounds, so one that has been made can seem unstable, most of all where that element is among its competing phases.", "r²SCAN can give a metal moments that are too large, or that the real one lacks, and can choose the wrong order."], "caution": "Some of these results are doubtful; see the notes after them.", "values": {"binding_energy_from_the_fermi_level_eV": 778.08, "binding_energy_shift_eV": 0.02, "initial_state_part_eV": 0.36, "screening_part_eV": -0.34, "counted_from": "the Fermi level", "reference_counted_from": "the Fermi level"}, "structure": {"cell": {"a": 3.619}, "sites": [["Ta", "1a", 0, 0, 0], ["Co", "3c", 0, 0.5, 0.5]], "relaxed_in": "r²SCAN", "starting_structure": "a measured one from the Crystallography Open Database"}, "ground_state": {"method": "r²SCAN", "program": "our DFT code", "energy_above_hull_meV_per_atom": 28, "magnetic_order": "ferromagnetic"}, "notes_on_the_results": {"notes": ["The spins were started in the crystal's ferromagnetic order. The reference, CoTe₂, is calculated with no moments allowed, so any shift includes what the moments themselves do. The calculated moment on Co, if it is real, would split the line into a multiplet. That is left out, since the level is averaged over both spins, so a spectrum's tallest peak may lie elsewhere. The hole changes its atom's valence moment from 0.9 to 0.1 μB. A real line then has satellites, and this is the energy of its best screened part.", "The remaining notes are on the crystal's structure and ground state.", "Another structure of this formula, a measured one (COD 1538487) in space group R-3m, lies 7 meV per atom below the crystal."]}, "run_times": {"this_property": ["VASP, r²SCAN ground state with its core levels, 2 runs: 57 s (4 atoms, 4,394 k-points, spin-polarised) and 1.9 min (3 atoms, 3,600 k-points) on 16 vCPUs (AMD EPYC).", "VASP, r²SCAN ΔSCF core-level binding energy from a ground state and a core-hole run, 2 runs: 18 min (54 atoms, 25 k-points) and 54 min (64 atoms, 3×3×3 k-mesh, spin-polarised) on 16 vCPUs (AMD EPYC).", "Together these used 20 vCPU-hours.", "Its runs, timed or not, include those on its reference."]}}